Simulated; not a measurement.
{"formula": "ScCo5P2", "space_group": "Immm", "property": "magnetocrystalline anisotropy and orbital moments", "method": {"name": "r²SCAN with spin–orbit coupling, in the projected form, by second variation, summed by tetrahedra, without the spins' canting", "program": "dft", "known_error": "On 20 ferromagnetic metals in our tests, given their measured structures and orders, it had the measured easy direction for 16 and the anisotropy constant within a factor of two for 10, but another order can reverse its sign. r²SCAN has no unique form for spins that can tilt. On 60 random magnets with small cells, in the DFT code but with smearing, older PAW data and coarser k-meshes, the spin–orbit part in its multicollinear form, which we trust less, differed from the projected form's by a median of 21%, and had the other sign for 6."}, "notes": ["The anisotropy is for 0 K, and includes the dipolar energy. We haven't tested the orbital moments against measurements.", "The remaining notes are on the crystal's structure and ground state.", "r²SCAN puts the magnetic metals Cr, Fe and Co too low in energy beside many of their compounds, so one that has been made can seem unstable, most of all where that element is among its competing phases.", "r²SCAN can give a metal moments that are too large, or that the real one lacks, and can choose the wrong order."], "structure": {"cell": {"a": 3.457, "b": 6.404, "c": 8.609}, "sites": [["Sc", "2a", 0, 0, 0], ["Co", "2d", 0.5, 0, 0.5], ["Co", "8l", 0, 0.1927, 0.3532], ["P", "4j", 0.5, 0, 0.248]], "relaxed_in": "r²SCAN", "starting_structure": "a calculated one from the Alexandria database"}, "values": {"anisotropy_constant_MJ_per_m3": 0.19, "anisotropy_energy_meV_per_magnetic_atom": 0.022, "easy_axis": "a", "hard_axis": "b", "direction_is_clear_of_the_k_point_error": true, "orbital_moments_μB": {"spins along a": {"Sc": -0.005, "Co1": 0.044, "Co2": 0.031}, "spins along c": {"Sc": -0.004, "Co1": 0.071, "Co2": 0.037}}}, "ground_state": {"method": "r²SCAN", "program": "dft", "energy_above_hull_meV_per_atom": 139, "magnetic_order": "antiferromagnetic"}, "notes_on_the_results": {"notes": ["In the calculated order, spins are parallel out to 2.53 Å, and opposed in all of the Co2–Co2 pairs at 2.59 Å and in none of the Co1–Co1 pairs at 3.46 Å. An element's sites are numbered as they come in the structure. The real crystal's pattern can be another.", "Spin–orbit coupling is added to the collinear state by second variation. In r²SCAN the spin moments within atomic spheres are Sc ±0.06, Co1 ±1.39, Co2 ±0.83 μB.", "The easiest direction is a. Spins along c cost 0.0220 meV per magnetic atom more, and along b, the hardest, 0.0816. The barrier between the first two is K = 0.185 MJ/m³, to within about 0.030 from the k-points and how they are summed.", "In meV per magnetic atom, the energy along c less that along a is made of +0.0097 from spin–orbit coupling in second variation with smearing, +0.0019 from removing the smearing and +0.0104 from the dipolar fields between the atoms (without a sample's shape). Half the change in each element's spin–orbit energy is Sc +0.0008, Co +0.0109, P −0.0026. That splits what two elements cause together equally between them, and would add up to the first part if second order were exact.", "Orbital moments are means over a site's atoms, projected on orthogonalised (Löwdin) atomic orbitals, in second variation, and positive where parallel to the atom's spin.", "The dipolar part is summed over the spin density of the run without spin–orbit coupling. It leaves out each atom's field on itself, taking an atom to be all the points that lie nearest to it. With touching spheres as the atoms, it would be +0.0107 meV per magnetic atom, in place of +0.0104.", "In its projected form, r²SCAN sees the spin density only along the direction that is being tested, so a tilt of the spins away from that direction has no exchange field. Symmetry lets the spins cant when they lie along some of these directions. The projected form leaves out the energy of that canting, which can exceed the whole anisotropy, and reverse its sign.", "The finest k-mesh has 1,728 points. The directions' energies are summed on it by tetrahedra, which have no smearing but converge more slowly with the k-mesh. The density, the spin and orbital moments and the elements' shares have a Gaussian smearing of 0.1 eV. The PAW data and the cutoff, of 561 eV, are the defaults of the DFT code."]}, "run_times": {"this_property": ["r²SCAN single point (16 atoms, 216 k-points, spin-polarised): 50 s on 8 vCPUs (Intel Xeon).", "NumPy and SciPy, dipolar sum over the spin density: 6 s on 8 vCPUs (Intel Xeon).", "r²SCAN single point with force-theorem magnetic anisotropy, continued from the converged state (16 atoms, 216 k-points, 1,728-point k-mesh for the non-self-consistent bands, spin-polarised): 9.4 min on 8 vCPUs (Intel Xeon).", "Together these used 83 vCPU-minutes."]}}